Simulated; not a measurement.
{"formula": "Li2Pd(OH)6·2H2O", "space_group": "P2_1/c", "property": "relaxed structure and formation energy", "method": {"name": "r²SCAN+rVV10", "program": "dft", "known_error": "On layered crystals in our tests, it missed measured formation enthalpies by 0.08 eV per atom and volumes by 1.9% on average. Its competing phases and elements may have used any of our builds. Put on one zero, their energies agreed within 0.13 meV per atom in nine of ten, but about one magnetic run in fifty ended in another state."}, "notes": ["A learned potential took the relaxation's first steps, and DFT finished it. No distortion of lower symmetry was looked for, except any that an order of spins or orbitals brings, so the crystal may be unstable against one.", "The hull is built from a list of measured and predicted phases of these elements, in the same method. Most of those were relaxed by a learned potential and then loosely by DFT, which in a few left the potential's cell as it was.", "In our tests the cohesive energies of 22 transition metals missed by 0.4 eV per atom on average, and a compound carries its elements' errors in proportion.", "The formation energy leaves out zero-point energy, which matters with so much hydrogen.", "A label such as O1 counts that element's sites, in the structure's order.", "Our list of phases has no other structure of this formula, so none was compared.", "In our tests on compounds of Rh, Ir, Pd, Pt or Au with oxygen or a halogen, the gap in r²SCAN+rVV10 was typically 30 to 50% narrower than HSE06's, which may itself be too wide."], "values": {"formation_energy_eV_per_atom": -1.186, "energy_above_hull_meV_per_atom": 0, "cohesive_energy_eV_per_atom": 3.75, "band_gap_eV": 2.57, "gap_is_direct": false, "least_direct_gap_eV": 2.67, "density_g_per_cm3": 2.75, "volume_Å3_per_atom": 7.44, "magnetic_order": "none", "dimensions_of_bonding": 2, "is_polar": false, "nearest_neighbours_Å": {"O–H": 0.98, "Li–O": 1.92, "Pd–O": 1.99}, "neighbours": {"Li": "4 O (1 at 1.92, 2 at 1.94 and 1 at 1.98 Å) [LiO₄ tetrahedron, angles 98 to 117°]", "Pd": "6 O (2 at 1.99 and 4 at 2.00 Å) [PdO₆ octahedron]", "O1, O2 and O3": "1 H at 0.98 Å, 1 Li at 1.92 to 1.94 Å and 1 Pd at 1.99 to 2.00 Å", "O4": "2 H at 1.00 and 1.01 Å (110° apart) and 1 Li at 1.98 Å", "H1, H2 and H3": "1 O at 0.98 Å, facing 1 O at 1.76 to 1.84 Å (O–H···O 156 to 176°)", "H4 and H5": "1 O at 1.00 to 1.01 Å, facing 1 O at 1.59 to 1.62 Å (O–H···O 169 to 172°)"}, "shortest_distances_of_other_pairs_Å": {"Li–Pd": 3.43, "Li–Li": 3.57}, "lowest_mixture_of_other_formulas": [{"formula": "Li2Pd(OH)6", "space_group": "P-3", "share_of_atoms": 0.714, "formation_energy_eV_per_atom": -1.234, "structure_is_by_analogy": true}, {"formula": "H2O", "space_group": "R-3", "share_of_atoms": 0.286, "formation_energy_eV_per_atom": -1.067, "structure_is_from": "the Materials Project"}], "energy_above_that_mixture_meV_per_atom": 0}, "structure": {"cell": {"a": 5.887, "b": 10.23, "c": 5.875, "beta": 117.98}, "sites": [["Li", "4e", 0.3233, 0.061, 0.6549], ["Pd", "2a", 0, 0, 0], ["O", "4e", 0.0881, 0.1176, 0.7804], ["O", "4e", 0.2004, 0.1159, 0.3033], ["O", "4e", 0.3219, 0.6029, 0.6063], ["O", "4e", 0.3505, 0.6324, 0.1828], ["H", "4e", 0.0732, 0.6207, 0.8815], ["H", "4e", 0.1268, 0.2043, 0.2752], ["H", "4e", 0.288, 0.6934, 0.6361], ["H", "4e", 0.3542, 0.6253, 0.3552], ["H", "4e", 0.4694, 0.1333, 0.2938]], "relaxed_in": "r²SCAN+rVV10", "before_relaxation": {"source": "a guess, made by putting other elements into another crystal's structure, and relaxing or resizing it with learned potentials", "space_group": "P2_1/c", "cell": {"a": 5.943, "b": 10.217, "c": 5.892, "beta": 117.82}, "sites": [["Li", "4e", 0.3249, 0.0604, 0.6537], ["Pd", "2a", 0, 0, 0], ["O", "4e", 0.0841, 0.1153, 0.7727], ["O", "4e", 0.2052, 0.118, 0.3008], ["O", "4e", 0.3212, 0.6035, 0.6032], ["O", "4e", 0.3538, 0.633, 0.1859], ["H", "4e", 0.0766, 0.6203, 0.8853], ["H", "4e", 0.1308, 0.2058, 0.2737], ["H", "4e", 0.2893, 0.694, 0.6338], ["H", "4e", 0.353, 0.6251, 0.3563], ["H", "4e", 0.4665, 0.1336, 0.2882]]}}, "notes_on_the_results": {"notes": ["Through its 4 O, Li shares corners with 3 Pd. Through its 6 O, Pd shares corners with 6 Li.", "The strongest bonds, judged by their lengths, form layers, and the shortest contact between those is O–H at 1.81 Å. Between atoms other than H it is O–O at 2.74 Å.", "The formation energy is relative to bcc Li, fcc Pd (ferromagnetic in r²SCAN+rVV10, unlike the real metal; the moments lower that metal by about 10 meV per Pd atom), O₂ molecules and H₂ molecules.", "The relaxed crystal is itself among the listed phases, one built by analogy with a form of Li₂SnO₈H₁₀.", "No moments survive from a start with parallel spins.", "The band gap is indirect, from the zone-boundary point k = (0, 0.5, 0.5) to the zone-boundary point k = (0.5, 0, 0). The least direct gap lies at the zone-boundary point k = (0, 0.5, 0.5). Here k is in the reciprocal axes of the conventional cell."]}, "run_times": {"relaxation_and_ground_state": ["The learned potential PET-MAD, first guess at the structure, which DFT may not use (42 atoms): 25 s on 4 vCPUs (AMD EPYC).", "r²SCAN+rVV10 single point (42 atoms, 32 k-points, spin-polarised): 10 s on 16 vCPUs (Intel Xeon).", "r²SCAN+rVV10 relaxation, 2 runs (42 atoms): 20 s (132 k-points, 2 steps) and 25 s (32 k-points, 9 steps) on 16 vCPUs (Intel Xeon).", "r²SCAN+rVV10 single point with band energies, 2 runs (42 atoms, 32 k-points): 13 s (bands at 86 k-points) and 19 s (bands at 35 k-points) on 16 vCPUs (Intel Xeon).", "Together these used 25 vCPU-minutes."]}}